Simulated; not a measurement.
{"formula": "Ni4Zn3Ga2", "space_group": "C2/m", "property": "orbital make-up of the electronic states", "method": {"name": "r²SCAN, with Löwdin's projections of the states", "program": "our DFT code", "known_error": "In our tests on 61 crystals, our DFT code and VASP agreed within 0.05 eV on a centre and 1 point on a share nine times in ten, but another choice of orbitals often changes a share by 10 to 60% of itself, and typically moves a centre by 0.1 eV, or by 0.3 for an early metal's d and 0.7 for a metal's p."}, "notes": ["Our DFT code projects the states on free atoms' orbitals, made orthogonal by Löwdin's method, and our own script averages over energy, so counts and shares are approximate.", "A shell's centre is the mean energy of the middle 80% of its filled states, over all its element's atoms, and its marks are the means around their 10% and 90% points. Its count includes its share of the bonds, so a formally empty shell has one too.", "In our tests against measurement (in arXiv:1505.05245 and arXiv:2007.11150), r²SCAN put the d states of Zn and Cd 1.6 to 3.2 eV too high.", "Energies are from the Fermi level, and states are counted down to −12 eV, or −17 for Zn 3d, Ga 4s and Ga 4p. A shell may have gaps between its marks, so its centre is a mean and needn't be a level. Weight in a distant band can pull a mark far out, and the centre too.", "Densities of states are of both spins, and are converged to about 5%, except beside narrow peaks and in dips. Those at the Fermi level are averaged over about 0.1 eV, so beside a steep edge they take in its tail.", "The rest of the states lies in shells that aren't named, such as most elements' outer s, or in no orbital, as between the atoms. Most metals' empty p shells aren't projected on, so their neighbours' counts and shares take in part of that weight."], "values": {"filled_shells": {"Ni 3d": {"electrons_per_atom": 9.0, "centre_eV": -2.03, "lower_mark_eV": -3.6, "upper_mark_eV": -1.0}, "Zn 3d": {"electrons_per_atom": 9.9, "centre_eV": -7.82, "lower_mark_eV": -8.3, "upper_mark_eV": -7.1}, "Ga 4s": {"electrons_per_atom": 1.4, "centre_eV": -7.7, "lower_mark_eV": -10.3, "upper_mark_eV": -3.1}, "Ga 4p": {"electrons_per_atom": 3.0, "centre_eV": -4.45, "lower_mark_eV": -8.3, "upper_mark_eV": -1.2}}, "states_at_the_fermi_level_per_eV_per_atom": 0.35, "mean_states_per_eV_per_atom_in_ranges_from_the_fermi_level": {"−1.5 to 0 eV": 0.87, "−0.3 to 0 eV": 0.29, "0 to 0.3 eV": 0.44, "0 to 1.5 eV": 0.3}, "shares_at_the_fermi_level_percent": {"Ni 3d": 57, "Ga 4p": 22, "Ga 4s": 3, "Zn 3d": 1, "the rest": 17}, "states_at_the_fermi_level_per_eV_per_atom_of_its_element": {"Ni 3d": 0.45, "Zn 3d": 0.01, "Ga 4s": 0.046, "Ga 4p": 0.35}}, "structure": {"cell": {"a": 7.517, "b": 3.786, "c": 7.696, "beta": 99.65}, "sites": [["Ni", "4i", 0.006, 0, 0.3248], ["Ni", "4i", 0.3303, 0, 0.1124], ["Zn", "2a", 0, 0, 0], ["Zn", "4i", 0.3394, 0, 0.4409], ["Ga", "4i", 0.331, 0, 0.7876]], "relaxed_in": "r²SCAN", "starting_structure": "a calculated one from the Alexandria database"}, "ground_state": {"method": "r²SCAN", "program": "our DFT code", "energy_above_hull_meV_per_atom": 44, "magnetic_order": "none"}, "notes_on_the_results": {"notes": ["Within 1.5 eV of the Fermi level the density of states, per eV and atom and averaged over about 0.1 eV, is highest (2.69) at the lower end of that range. Within 1.5 eV of the Fermi level it is lowest (0.18) at the upper end of that range."]}, "run_times": {"this_property": ["Our DFT code, r²SCAN single point with density of states (9 atoms, 605 k-points, 3,249-point k-mesh for the density of states): 55 s on 16 vCPUs (AMD EPYC)."]}}